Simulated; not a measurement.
{"formula": "ZnAlON", "space_group": "Pmc2_1", "property": "point defect", "of": {"defect": "Ni on Zn's site"}, "method": {"name": "r²SCAN supercell at one k-point, searched from several starting structures in PBEsol, relaxed in VASP, given its energies by single points in our DFT code, corrected for its size, and set against HSE06's band edges", "program": "VASP 6.6.1 for the supercells' structures, with our DFT code for their energies, our DFT code for the band edges and the permittivity, and pydefect 0.10.1 for the correction", "known_error": "Twenty-nine levels of Ti to Cu, nearly all in tetrahedral semiconductors, were 0.2 eV from measured ones on average, but both in gaps of over 3.5 eV were 0.8 too high; formation energies were 0.5 eV off for Schottky and Frenkel pairs, nearly all in halides, and a like calculation of neutral oxygen vacancies was 0.8 eV off. All those tests but the oxygen vacancies' had VASP's energies for the supercells, and not our DFT code's. The cells weren't relaxed again in our DFT code, which would usually change the energies only slightly. A capture's relaxation and emission peak are more sensitive to that."}, "notes": ["Charges from +2 to −2 were calculated, in a supercell of 64 atoms whose images lie 9.8 Å apart. There, at one mean-value k-point, away from Γ, VASP relaxed 25 defect structures with PBEsol, and then, with r²SCAN, the best at each charge that the defect held. A relaxation stops, often at its first step in the second functional, once it is predicted to gain under 4 meV more in the first or 8 meV in the second, and that gain is counted. One that runs out of steps may have up to 50 meV left. The size correction (after Kumagai and Oba) uses a static permittivity of 8.4 to 10.0 by axis.", "An electron that might trap itself beside it wasn't sought. Only the nearest neighbours are listed, so longer bonds may be left out. HSE06 often makes so wide a gap too narrow, by a few tenths of an eV or, in the widest, by over 2 eV, so levels may lie further from one edge or both than is given, and one just inside the true gap may be missed. The edges' error also passes into the formation energies of charged states, and of those with a shallow or localised carrier.", "The remaining notes are on the crystal's structure and ground state.", "The gap of an oxide of Zn, Cd, In or tetravalent Sn in r²SCAN is often half the real one."], "caution": "Some of these results are doubtful; see the notes after them.", "values": {"host_band_gap_eV": 3.44, "stable_charges": [1, 0, -1], "further_charges_may_be_stable": true, "transition_levels": [{"charges": "+1/0", "above_valence_band_eV": 1.04, "below_conduction_band_eV": 2.41}, {"charges": "0/-1", "above_valence_band_eV": 3.08, "below_conduction_band_eV": 0.36}], "formation_energy_with_fermi_level_at_valence_band_top_eV": {"+2": 2.62, "+1": 1.65, "0": 2.68, "-1": 5.77, "-2": 9.91}, "formation_energy_with_fermi_level_in_mid_gap_eV": 2.68, "growth_for_these_energies": {"chemical_potentials_from_elements_at_0_K_eV": {"Ni": -1.1, "Zn": 0.0}, "in_equilibrium_with": ["elemental Zn", "solid AlN from the Materials Project", "solid ZnAl₂O₄ from the Materials Project", "solid Ni₃Zn₂₂ from the Materials Project"]}, "unpaired_electrons": {"+1": 3, "0": 2, "-1": 1}, "capture_of_a_carrier": {"charge_before": 1, "captures": "electron", "zero_phonon_line_eV": 2.41, "relaxation_energy_eV": 0.57, "mean_phonon_energy_meV": 76, "huang_rhys_factor": null, "classical_barrier_to_nonradiative_capture_eV": null, "emission_peak_if_radiative_eV": 1.84, "emission_width_at_300_K_eV": 0.52}}, "structure": {"cell": {"a": 3.146, "b": 5.514, "c": 5.084}, "sites": [["Zn", "2a", 0, 0.1504, 0], ["Al", "2b", 0.5, 0.3352, 0.4872], ["O", "2b", 0.5, 0.3609, 0.8456], ["N", "2a", 0, 0.1899, 0.3849]], "relaxed_in": "r²SCAN", "starting_structure": "a calculated one from the Open Quantum Materials Database"}, "ground_state": {"method": "r²SCAN", "program": "our DFT code", "energy_above_hull_meV_per_atom": 0, "magnetic_order": "none"}, "notes_on_the_results": {"notes": ["Aligned by the mean electrostatic potential, HSE06's valence-band top lies 0.74 eV below r²SCAN's, and its conduction-band bottom 0.20 eV above r²SCAN's, whose gap is 2.50 eV with the supercell's settings. Unless it is said below, a deep level stays put while those edges move, so its depth changes by that edge's shift.", "The formation energies and levels are from single points in our DFT code with r²SCAN, at the same k-point, on the structures that VASP relaxed: the perfect cell's and the defect's at charges of +2, +1, 0, −1 and −2. The elements' energies are our DFT code's too, as the chemical potentials are. The structures, the spins, the orbitals that decide which states count and the relaxation that follows a capture are VASP's. So are r²SCAN's own gap and band edges above.", "At a charge of 0, with two unpaired electrons and 86% of the atoms' spin on one Ni, it has 2 N at 1.94 to 2.01 Å and 2 O at 2.06 to 2.14 Å, where Zn had 2 N at 1.97 Å and 2 O at 2.11 Å. At a charge of −1, with one unpaired electron and 91% of the atoms' spin on one Ni, it has 2 N at 1.87 Å, where Zn had 2 N at 1.97 Å and 2 O at 2.11 Å (of which 2 O are now 2.62 Å away), and lies 0.5 Å off the site. At a charge of +1, with three unpaired electrons and 68% of the atoms' spin on one Ni, it has 2 N at 1.90 Å and 2 O at 2.02 Å, where Zn had 2 N at 1.97 Å and 2 O at 2.11 Å.", "By these energies the crystal can't form from N₂ and O₂ at 1000 K and 1 bar (−1.03 eV for N and −1.10 eV for O), so the growth that needs the least of those gases is taken, whether or not it is the best.", "At a charge of +1 the defect can capture an electron from the conduction-band bottom, which frees 2.41 eV. The atoms then move, by 1.2 amu^½ Å in mass-weighted distance, and give 0.57 eV to phonons, so the emission peaks at 1.84 eV. Of that relaxation, 0.27 eV is the correction for the cell's size, mostly for the ions' polarisation beyond it. The motion and its forces are only those within the cell. By the forces that set off that motion, the phonons' mean energy is 76 meV. That makes the band 0.49 eV wide at half its height in the cold, and 0.52 eV at 300 K. The classical barrier to capture and the Huang–Rhys factor are too sensitive to the small forces that were left on the initial structure to be given. Any error in HSE06's gap passes into these energies. Stiff modes rule the phonons' mean energy, so a Huang–Rhys factor made from it would be a lower bound. This isn't the light of a transition within Ni's own d or f shells, which wasn't calculated. In our tests in GaN, this method's emission peaks were 0.15 to 0.9 eV too low.", "Where Ni has a partly filled d or f shell, its levels are less sure, since r²SCAN misplaces such a shell. At a charge of +2 a state with two unpaired electrons lay lowest in PBEsol, but had some of its charge in a band. So the one that was kept, with no unpaired electrons, may be an excited state, and that charge more stable than it seems."]}, "run_times": {"this_property": ["Our DFT code, r²SCAN single point (8 atoms, 108 k-points): 6 s on 4 vCPUs (AMD EPYC).", "Our DFT code, HSE06 single point with band energies (8 atoms, 108 k-points, bands at 4 k-points): 34 s on 16 vCPUs (AMD EPYC).", "Our DFT code, r²SCAN single point with band energies (8 atoms, 250 k-points, bands at 4 k-points): 9 s on 4 vCPUs (AMD EPYC).", "Our DFT code, r²SCAN DFPT Γ-point phonons, permittivity and Born charges with their ground state (8 atoms, 168 k-points, further k-points of its own for the field's response): 18 s on 16 vCPUs (AMD EPYC).", "pydefect, finite-size charge corrections, 25 runs: 2 to 3 s each on 4 vCPUs (AMD EPYC), summing to 55 s.", "Our DFT code, r²SCAN single point, 6 runs (64 atoms, 1 k-point): from 25 s to 1.7 min (spin-polarised) on 4 vCPUs (Intel Xeon), summing to 5.8 min.", "Its runs, timed or not, include those on the perfect crystal, and any on an element, but not those behind its hull of competing phases."]}}